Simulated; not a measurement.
{"formula": "CsLiHgS2", "space_group": "Cmme", "property": "point defect", "of": {"defect": "interstitial H"}, "method": {"name": "r²SCAN+rVV10 supercell at one k-point, searched from several starting structures in PBEsol, corrected for its size, and set against HSE06's band edges", "program": "VASP 6.6.1, with our DFT code for the band edges and the permittivity, and pydefect 0.10.1 for the correction", "known_error": "Hydrogen's levels were 0.07 eV from measured ones on average in eight semiconductors, though in wide gaps it came out deep where a shallow state is also seen; formation energies were 0.5 eV off for Schottky and Frenkel pairs, nearly all in halides, and a like calculation of neutral oxygen vacancies was 0.8 eV off."}, "notes": ["Charges from +1 to −1 were calculated, in a supercell of 50 atoms whose images lie 9.9 Å apart. There, at one mean-value k-point, away from Γ, VASP relaxed ten defect structures with PBEsol, and then, with r²SCAN+rVV10, the best at each charge that the defect held. A relaxation stops, often at its first step in the second functional, once it is predicted to gain under 4 meV more in the first or 8 meV in the second, and that gain is counted. One that runs out of steps may have up to 50 meV left. The size correction (after Kumagai and Oba) uses a static permittivity of 7.2 to 9.1 by axis.", "Only its likeliest places were calculated, so a lower one may have been missed. Only the nearest neighbours are listed, so longer bonds may be left out. HSE06 often makes so wide a gap too narrow, by a few tenths of an eV or, in the widest, by over 2 eV, so levels may lie further from one edge or both than is given, and one just inside the true gap may be missed. The edges' error also passes into the formation energies of charged states, and of those with a shallow or localised carrier.", "The remaining notes are on the crystal's structure and ground state.", "The gap in r²SCAN+rVV10 is typically 20 to 30% too narrow, by our tests.", "With spin–orbit coupling a gap in r²SCAN+rVV10 is usually too narrow, so it needn't be nearer the real one than the gap without."], "caution": "The crystal's structure or ground state is in some doubt; see the notes after the results.", "values": {"host_band_gap_eV": 3.49, "stable_charges": [1, -1], "further_charges_may_be_stable": true, "transition_levels": [{"charges": "+1/-1", "above_valence_band_eV": 2.3, "below_conduction_band_eV": 1.19}], "formation_energy_with_fermi_level_at_valence_band_top_eV": {"+1": -0.23, "0": 2.12, "-1": 4.36}, "formation_energy_with_fermi_level_in_mid_gap_eV": 1.51, "growth_for_these_energies": {"favours_the_defect": "most", "chemical_potentials_from_elements_at_0_K_eV": {"H": -0.71}, "in_equilibrium_with": ["H₂ gas at 1000 K and 1 bar"]}, "capture_of_a_carrier": {"charge_before": -1, "captures": "hole", "zero_phonon_line_eV": 2.24, "relaxation_energy_eV": 1.23, "mean_phonon_energy_meV": null, "huang_rhys_factor": null, "classical_barrier_to_nonradiative_capture_eV": null, "emission_peak_if_radiative_eV": 1.01, "emission_width_at_300_K_eV": 0.62}}, "structure": {"cell": {"a": 6.146, "b": 14.265, "c": 6.137}, "sites": [["Cs", "4g", 0, 0.25, 0.26], ["Li", "4a", 0.25, 0, 0], ["Hg", "4d", 0, 0, 0.5], ["S", "8m", 0, 0.1057, 0.7886]], "relaxed_in": "r²SCAN+rVV10", "starting_structure": "a guess, made by putting other elements into another crystal's structure, and relaxing or resizing it with learned potentials"}, "ground_state": {"method": "r²SCAN+rVV10", "program": "our DFT code", "energy_above_hull_meV_per_atom": 0, "magnetic_order": "none"}, "notes_on_the_results": {"notes": ["Aligned by the mean electrostatic potential, HSE06's valence-band top lies 0.43 eV below r²SCAN+rVV10's, and its conduction-band bottom 0.18 eV above r²SCAN+rVV10's, whose gap is 2.88 eV with the supercell's settings. These values leave out spin–orbit coupling, which narrows the ground state's gap by 0.20 eV. Unless it is said below, a deep level stays put while those edges move, so its depth changes by that edge's shift.", "The level (+1/−1) takes more than one electron at once, but there the charge 0 lies 0.05 eV higher, so near that a negative U isn't shown.", "At a charge of +1, it has 1 S at 1.33 Å. At a charge of −1, it has 1 Hg at 1.73 Å, and one Hg atom has moved 0.8 Å towards it.", "At a charge of −1 the defect can capture a hole from the valence-band top, which frees 2.24 eV. The atoms then rearrange, by 15.9 amu^½ Å in mass-weighted distance, and give 1.23 eV to phonons, so the emission peaks at 1.01 eV. Of that relaxation, 0.18 eV is the correction for the cell's size, mostly for the ions' polarisation beyond it. The motion and its forces are only those within the cell. An atom moves by 1.5 Å or more, so that distance is too long if a like site lies nearer. By the forces that set off that motion, the phonons' mean energy is 28 meV, and so the Huang–Rhys factor is 43. That makes the band 0.44 eV wide at half its height in the cold, and 0.62 eV at 300 K. The two states' parabolas cross 0.21 eV up, which is the classical barrier to capture without light. Any error in HSE06's gap passes into these energies. This capture is at the level (0/−1), 2.24 eV above the valence-band top and 1.25 eV below the conduction-band bottom. That isn't among the levels above, since the state at a charge of 0 misses being stable by 0.05 eV where it comes nearest. In that state, with one unpaired electron and 84% of the atoms' spin on two S and one Hg, it has 1 S at 1.35 Å. One pair of parabolas doesn't describe so long a move, so the phonons' energy, the Huang–Rhys factor and the barrier can't be trusted. The hole is taken from its band's edge, though by this method it first traps itself in this crystal, by 0.19 eV, which would lower the zero-phonon line by as much. In our tests in GaN, this method's emission peaks were 0.15 to 0.9 eV too low.", "H₂ is taken as no richer than at 1000 K and 1 bar, and all else is at 0 K. Steam and hydrogen's other gaseous compounds are counted only as solids at 0 K, so in a crystal that hydrogen reduces easily the true formation energy is higher. With the Fermi level less than 0.23 eV above the valence-band top its energy is below zero, so it would form until it had pushed the Fermi level back.", "The remaining notes are on the crystal's structure and ground state.", "Learned potentials relaxed some other structures of this formula and put them higher, and DFT didn't calculate them, so one may still be lower."]}, "run_times": {"this_property": ["Our DFT code, r²SCAN single point, 2 runs (10 atoms): 8 s (36 k-points) and 15 s (144 k-points) on 4 vCPUs (Intel Xeon).", "Our DFT code, r²SCAN single point with band energies, 4 runs (10 atoms): from 5 s (90 k-points, bands at 4 k-points) to 22 s (36 k-points, bands at 64 k-points) on 4 vCPUs, summing to 54 s.", "Our DFT code, HSE06 single point with band energies (10 atoms, 36 k-points, bands at 4 k-points): 46 s on 16 vCPUs (AMD EPYC).", "Our DFT code, r²SCAN DFPT Γ-point phonons, permittivity and Born charges with their ground state (10 atoms, 36 k-points, further k-points of its own for the field's response): 15 s on 16 vCPUs (AMD EPYC).", "pydefect, finite-size charge corrections, 11 runs: 2 to 3 s each on 4 vCPUs (AMD EPYC), summing to 24 s.", "Its runs, timed or not, include those on the perfect crystal, and any on an element, but not those behind its hull of competing phases."]}}